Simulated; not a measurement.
{"material": "V₃Si on Ga₂AsP(110)", "family": "semiconductors under one contact", "design": {"semiconductor": "Ga2AsP", "face": "(110)", "contact": "V3Si"}, "name": "V₃Si on Ga₂AsP(110)", "semiconductor": "Ga2AsP", "semiconductor_face": "(110)", "contact": "V3Si", "contact_structure": "A15", "contact_space_group": "Pm-3n", "spin": "none, so any magnetic order is left out", "terminating_element": null, "segregated_element": null, "method": "Periodic cells of alternating semiconductor and contact, each with two interfaces and its own orientation of the contact, which takes the strain. The learned potential PET-MAD chose each cell's endings and arrangement. Our DFT code then relaxed all but the semiconductor's middle in r²SCAN (PAW, 480 eV). A barrier joins r²SCAN's Fermi level to the bulk's HSE06 band edges through the electrostatic potential in that middle, with spin–orbit coupling in the valence edge. It and the interface energy are means of the cell's two interfaces. The interface energy is against the bulk semiconductor and the strained contact, whose strain energy is the learned potential's, at the chemical potentials given, which are in the middle of any range that is left free, and against the pure element for any added atoms. That with no reservoir has each cell at the potentials that favour it least, of those that the two crystals allow with the difference between the two mixed elements held as given. A relaxation has settled once its forces are under 0.12 eV/Å and the next step promises under 0.03 eV, or once they are under 0.35 eV/Å and two steps have gained under 0.03 eV.", "check_against_measurements": {"summary": "The calculated electron barriers were compared with 84 published values, for cleanly laid metals and a few silicides on 16 semiconductors, and their difference between two semiconductors under one contact was 0.42 eV off (root mean square), or 0.38 eV without two partly finished cases. Diamond, SiC, GaN and ZnO were then set aside, as their barriers had been 0.6 to 1.2 eV off in separate checks of changing the contact, and on the other eleven it was 0.30 eV off, against 0.58 eV for predicting none, with barriers that were 0.16 eV too low on average, and nearly 0.4 eV on ZnS, ZnTe and CdTe. The difference between two contacts on one III–V crystal was worse than predicting none, and so was that between two nitrides or other such compounds on Si or Ge. On Ge, counting a later comparison, six of the seven contacts that were calculated under 0.35 eV measure 0.49 to 0.60. The ordered alloys, InAs, GaSb, AlSb, AlP, BP, BAs, BeTe, CdSe, the polar faces of CdS, compound contacts on any of these but Si and Ge, hole barriers, interface energies and the effect of changing the face are unchecked.", "properties": {"electron barrier": {"bar": "missed, with an error in a change of 0.42 eV, against a bar of 0.40 and 1.50 for predicting no change, once two partly finished cases are counted", "least_change_taken_as_resolved": "0.45 eV"}}, "failed": {"a barrier's change between two contacts on one III–V crystal": "an error in a change of 0.22 eV, against a bar of 0.40 and 0.17 for predicting no change", "a barrier's change between two nitrides or other such compounds on Si or Ge": "an error in a change of 0.36 eV, against a bar of 0.40 and 0.26 for predicting no change"}}, "notes": ["arsenic's chemical potential is against its layers as r²SCAN relaxed them, which lie much further apart than in grey arsenic", "every interface is clean and at 0 K; the search lets the outer 3 to 4 Å of each crystal mix, which for a reactive metal can take up most or all of the contact, as that may be only 11 Å thick", "the search is short and can miss the lowest arrangement, and the barriers have no image lowering or band bending", "the k-mesh is shifted to leave out the zone's centre, so states at a band's very edge aren't sampled; a negative barrier means that the Fermi level lies in the band, and its size is rough", "VASP supplied the band edges' small steps from the k-mesh to the true extrema, and the spin–orbit shift", "the two mixed elements' chemical potentials differ as the energies of formation of GaAs and GaP do, or as nearly as the contact allows", "Ga₂AsP is an ordered crystal, which stands for the alloy with equal parts"], "caution": "Some of these results are doubtful; see the notes after them.", "electron_barrier_eV": 1.08, "hole_barrier_eV": 0.72, "hse06_band_gap_eV": 1.81, "interface_energy_J_per_m2": 0.97, "interface_energy_with_no_reservoir_J_per_m2": 1.62, "values_are": "means over the cells", "cells_without_a_result": 0, "barrier_standard_error_eV": 0.11, "barrier_standard_error_is": "from the difference between a cell's two interfaces", "chemical_potentials_against_the_elements_eV": {"Ga": -0.44, "As": -0.44, "P": -0.59, "V": -0.34, "Si": -1.01}, "cells": [{"contact_face": "(110)", "contact_strains_percent": [2.9, 2.9], "area_angstrom2": 65.6, "formula": "As21Ga37P18Si12V48", "electron_barrier_eV": 1.13, "hole_barrier_eV": 0.68, "interface_energy_J_per_m2": 0.95, "rough_electron_barriers_at_the_semiconductors_upper_and_lower_faces_from_the_field_in_its_middle_eV": [1.25, 1.0], "k_mesh": [4, 4, 1], "largest_force_eV_per_angstrom": 0.119, "relaxation_settled": true, "thickest_mixed_layer_angstrom": 0.0, "contact_atoms": 60, "contact_atoms_over_3.6_angstrom_from_the_semiconductors": 36, "structure_from_the_learned_potential": {"lattice_angstrom": [[3.93, 5.561, 0.0], [-7.861, 5.561, 0.0], [-3.919, 0.861, 36.635]], "species": ["V", "V", "V", "V", "Si", "Si", "Si", "Si", "V", "V", "V", "V", "V", "V", "V", "V", "V", "V", "V", "V", "As", "As", "As", "Ga", "Ga", "P", "P", "P", "Ga", "Ga", "Ga", "Ga", "Ga", "Ga", "As", "As", "As", "Ga", "P", "Ga", "P", "Ga", "P", "As", "Ga", "As", "Ga", "As", "Ga", "Ga", "P", "Ga", "P", "Ga", "P", "As", "Ga", "As", "Ga", "As", "Ga", "Ga", "P", "Ga", "P", "Ga", "P", "As", "Ga", "As", "Ga", "As", "Ga", "Ga", "P", "Ga", "P", "Ga", "P", "As", "As", "As", "Ga", "Ga", "Ga", "Ga", "P", "Ga", "Ga", "P", "P", "Ga", "As", "Ga", "As", "As", "V", "V", "V", "V", "V", "V", "V", "V", "V", "V", "V", "V", "Si", "Si", "Si", "Si", "V", "V", "V", "V", "V", "V", "V", "V", "V", "V", "V", "V", "Si", "Si", "Si", "Si", "V", "V", "V", "V", "V", "V", "V", "V"], "cartesian_positions_angstrom": [[-0.162, 5.299, -15.849], [-4.064, 8.093, -15.854], [0.846, 2.539, -15.82], [-3.094, 5.309, -15.83], [2.341, 4.665, -15.078], [-1.629, 3.206, -15.034], [-5.535, 6.003, -15.056], [-1.63, 7.403, -15.04], [0.887, 6.778, -14.385], [-4.153, 3.853, -14.266], [-3.016, 9.576, -14.27], [-0.161, 1.067, -14.155], [0.368, 3.921, -13.609], [-5.46, 8.141, -13.629], [-1.68, 5.286, -13.567], [-3.585, 6.69, -13.495], [2.72, 5.252, -12.556], [-5.974, 5.362, -12.576], [-2.062, 2.506, -12.428], [-1.326, 7.95, -12.434], [0.299, 6.027, -12.191], [-3.634, 8.857, -11.993], [-3.624, 4.483, -11.936], [0.604, 1.974, -11.868], [-0.762, 4.042, -11.028], [1.994, 7.018, -9.96], [-1.884, 7.182, -9.943], [-6.061, 6.848, -9.839], [-4.028, 10.957, -9.93], [-3.863, 5.844, -9.83], [-0.032, 5.828, -9.462], [-5.922, 8.22, -7.841], [-1.93, 2.752, -7.904], [-1.94, 8.373, -7.919], [-3.889, 4.242, -7.951], [-3.986, 9.669, -7.883], [0.038, 4.157, -7.727], [-3.891, 5.601, -5.917], [-1.951, 6.997, -5.929], [-0.033, 0.022, -5.919], [-5.902, 6.894, -5.884], [0.002, 5.651, -5.828], [1.964, 6.972, -5.918], [-3.93, 4.171, -3.931], [-1.965, 8.293, -3.931], [-3.93, 9.732, -3.931], [-5.896, 8.293, -3.931], [0.0, 4.171, -3.931], [-1.965, 2.732, -3.931], [-3.93, 5.61, -1.965], [-1.965, 6.951, -1.965], [0.0, 0.049, -1.965], [-5.896, 6.951, -1.965], [0.0, 5.61, -1.965], [1.965, 6.951, -1.965], [-3.93, 4.171, 0.0], [-1.965, 8.293, 0.0], [-3.93, 9.732, 0.0], [-5.896, 8.293, 0.0], [0.0, 4.171, 0.0], [-1.965, 2.732, 0.0], [-3.93, 5.61, 1.965], [-1.965, 6.951, 1.965], [0.0, 0.049, 1.965], [-5.896, 6.951, 1.965], [0.0, 5.61, 1.965], [1.965, 6.951, 1.965], [-3.93, 4.171, 3.931], [-1.965, 8.293, 3.931], [-3.93, 9.732, 3.931], [-5.896, 8.293, 3.931], [0.0, 4.171, 3.931], [-1.965, 2.732, 3.931], [-3.968, 5.578, 5.925], [-1.983, 6.884, 5.816], [0.007, 0.062, 5.891], [-5.895, 6.974, 5.911], [0.016, 5.603, 5.898], [1.967, 6.972, 5.93], [-3.874, 9.715, 7.836], [-0.008, 4.194, 7.883], [-3.973, 4.118, 7.907], [-1.966, 8.204, 7.736], [-5.878, 8.363, 7.866], [-1.969, 2.741, 7.95], [-7.806, 5.847, 9.557], [-2.092, 6.753, 9.647], [0.067, 5.656, 9.83], [-4.416, 5.319, 10.0], [-5.893, 7.169, 9.868], [2.026, 7.021, 9.95], [-1.996, 8.567, 11.104], [0.346, 4.116, 11.914], [-3.6, 6.806, 12.041], [-3.616, 10.974, 12.023], [-3.523, 2.723, 12.172], [-6.04, 7.687, 12.437], [-1.212, 1.934, 12.459], [-5.046, 4.704, 12.606], [-1.995, 4.831, 12.713], [-3.556, 8.942, 13.531], [2.303, 4.778, 13.547], [0.347, 6.165, 13.598], [-1.576, 7.551, 13.664], [-0.198, 3.343, 14.26], [-6.966, 6.257, 14.272], [-4.105, 6.1, 14.378], [-3.02, 3.49, 14.415], [-5.549, 8.261, 15.038], [-1.588, 1.312, 15.063], [-5.548, 4.111, 15.104], [-1.597, 5.471, 15.151], [-4.072, 10.35, 15.853], [0.868, 4.777, 15.864], [-3.085, 7.593, 15.86], [-0.127, 7.545, 15.91], [-5.534, 6.196, 16.703], [-1.591, 3.382, 16.736], [-3.578, 4.791, 16.745], [0.367, 2.008, 16.689], [-5.039, 8.967, 17.537], [-1.101, 6.189, 17.59], [-2.096, 8.961, 17.565], [1.842, 6.18, 17.556], [-3.566, 11.048, 18.325], [0.366, 8.271, 18.356], [-3.569, 6.884, 18.332], [0.373, 4.094, 18.33], [-6.027, 7.57, 19.102], [-2.088, 4.787, 19.108], [-5.042, 4.798, 19.12], [-1.102, 2.012, 19.105], [-3.572, 8.966, 19.948], [0.376, 6.184, 19.952], [-1.599, 7.578, 19.954], [2.336, 4.785, 19.952]]}, "structure_relaxed_in_r2scan": {"lattice_angstrom": [[3.93, 5.561, 0.0], [-7.861, 5.561, 0.0], [-3.926, 0.839, 36.613]], "species": ["V", "V", "V", "V", "Si", "Si", "Si", "Si", "V", "V", "V", "V", "V", "V", "V", "V", "V", "V", "V", "V", "As", "As", "As", "Ga", "Ga", "P", "P", "P", "Ga", "Ga", "Ga", "Ga", "Ga", "Ga", "As", "As", "As", "Ga", "P", "Ga", "P", "Ga", "P", "As", "Ga", "As", "Ga", "As", "Ga", "Ga", "P", "Ga", "P", "Ga", "P", "As", "Ga", "As", "Ga", "As", "Ga", "Ga", "P", "Ga", "P", "Ga", "P", "As", "Ga", "As", "Ga", "As", "Ga", "Ga", "P", "Ga", "P", "Ga", "P", "As", "As", "As", "Ga", "Ga", "Ga", "Ga", "P", "Ga", "Ga", "P", "P", "Ga", "As", "Ga", "As", "As", "V", "V", "V", "V", "V", "V", "V", "V", "V", "V", "V", "V", "Si", "Si", "Si", "Si", "V", "V", "V", "V", "V", "V", "V", "V", "V", "V", "V", "V", "Si", "Si", "Si", "Si", "V", "V", "V", "V", "V", "V", "V", "V"], "cartesian_positions_angstrom": [[-0.172, 5.3, -15.854], [-4.068, 8.109, -15.832], [0.861, 2.559, -15.815], [-3.084, 5.338, -15.818], [2.361, 4.699, -15.072], [-1.633, 3.213, -15.05], [-5.536, 6.016, -15.058], [-1.627, 7.429, -15.06], [0.884, 6.772, -14.408], [-4.141, 3.88, -14.288], [-3.04, 9.591, -14.267], [-0.136, 1.108, -14.161], [0.369, 3.951, -13.627], [-5.477, 8.153, -13.644], [-1.691, 5.296, -13.576], [-3.575, 6.701, -13.501], [2.663, 5.273, -12.527], [-5.961, 5.411, -12.536], [-2.059, 2.537, -12.419], [-1.393, 7.914, -12.389], [0.256, 6.065, -12.226], [-3.647, 8.9, -11.973], [-3.634, 4.48, -11.956], [0.598, 2.015, -11.874], [-0.729, 4.073, -11.062], [1.968, 6.98, -9.974], [-1.879, 7.171, -9.912], [-6.058, 6.848, -9.881], [-4.014, 10.977, -9.887], [-3.856, 5.83, -9.849], [-0.044, 5.779, -9.452], [-5.931, 8.197, -7.846], [-1.911, 2.73, -7.913], [-1.936, 8.353, -7.895], [-3.882, 4.226, -7.955], [-3.986, 9.648, -7.871], [0.047, 4.148, -7.691], [-3.89, 5.595, -5.92], [-1.952, 6.991, -5.919], [-0.035, 0.023, -5.917], [-5.899, 6.887, -5.887], [0.006, 5.656, -5.814], [1.967, 6.973, -5.915], [-3.93, 4.171, -3.931], [-1.965, 8.293, -3.931], [-3.93, 9.732, -3.931], [-5.896, 8.293, -3.931], [0.0, 4.171, -3.931], [-1.965, 2.732, -3.931], [-3.93, 5.61, -1.965], [-1.965, 6.951, -1.965], [0.0, 0.049, -1.965], [-5.896, 6.951, -1.965], [0.0, 5.61, -1.965], [1.965, 6.951, -1.965], [-3.93, 4.171, 0.0], [-1.965, 8.293, 0.0], [-3.93, 9.732, 0.0], [-5.896, 8.293, 0.0], [0.0, 4.171, 0.0], [-1.965, 2.732, 0.0], [-3.93, 5.61, 1.965], [-1.965, 6.951, 1.965], [0.0, 0.049, 1.965], [-5.896, 6.951, 1.965], [0.0, 5.61, 1.965], [1.965, 6.951, 1.965], [-3.93, 4.171, 3.931], [-1.965, 8.293, 3.931], [-3.93, 9.732, 3.931], [-5.896, 8.293, 3.931], [0.0, 4.171, 3.931], [-1.965, 2.732, 3.931], [-3.961, 5.58, 5.921], [-1.975, 6.882, 5.807], [0.017, 0.064, 5.897], [-5.884, 6.976, 5.905], [0.019, 5.603, 5.901], [1.974, 6.968, 5.928], [-3.852, 9.715, 7.842], [0.006, 4.185, 7.884], [-3.96, 4.111, 7.887], [-1.952, 8.191, 7.727], [-5.859, 8.357, 7.854], [-1.961, 2.733, 7.932], [-7.786, 5.849, 9.578], [-2.076, 6.757, 9.637], [0.075, 5.653, 9.841], [-4.38, 5.333, 9.974], [-5.869, 7.166, 9.852], [2.035, 7.009, 9.93], [-2.002, 8.598, 11.062], [0.32, 4.105, 11.941], [-3.631, 6.835, 12.05], [-3.61, 11.001, 12.037], [-3.517, 2.756, 12.157], [-6.025, 7.717, 12.444], [-1.256, 1.884, 12.468], [-5.048, 4.7, 12.595], [-2.008, 4.882, 12.717], [-3.582, 8.945, 13.546], [2.305, 4.775, 13.556], [0.333, 6.184, 13.615], [-1.576, 7.554, 13.662], [-0.21, 3.377, 14.302], [-6.966, 6.232, 14.285], [-4.093, 6.126, 14.378], [-3.041, 3.491, 14.411], [-5.571, 8.251, 15.056], [-1.587, 1.326, 15.078], [-5.544, 4.12, 15.104], [-1.611, 5.48, 15.164], [-4.09, 10.332, 15.84], [0.877, 4.79, 15.852], [-3.089, 7.609, 15.87], [-0.128, 7.555, 15.906], [-5.545, 6.186, 16.712], [-1.596, 3.387, 16.727], [-3.58, 4.791, 16.743], [0.353, 2.01, 16.698], [-5.045, 8.96, 17.561], [-1.124, 6.178, 17.592], [-2.086, 8.963, 17.567], [1.838, 6.204, 17.577], [-3.578, 11.044, 18.311], [0.365, 8.273, 18.352], [-3.576, 6.881, 18.322], [0.37, 4.105, 18.322], [-6.027, 7.575, 19.064], [-2.074, 4.808, 19.096], [-5.06, 4.793, 19.081], [-1.116, 2.003, 19.082], [-3.587, 8.964, 19.932], [0.369, 6.184, 19.937], [-1.608, 7.567, 19.941], [2.337, 4.791, 19.946]]}}, {"contact_face": "(110)", "contact_strains_percent": [-2.9, -3.0], "area_angstrom2": 87.4, "formula": "As28Ga51P28Si18V70", "electron_barrier_eV": 1.04, "hole_barrier_eV": 0.77, "interface_energy_J_per_m2": 0.99, "rough_electron_barriers_at_the_semiconductors_upper_and_lower_faces_from_the_field_in_its_middle_eV": [0.86, 1.22], "depth_of_the_deepest_atom_whose_bonding_differs_from_the_bulks_angstrom": 3.7, "k_mesh": [4, 2, 1], "largest_force_eV_per_angstrom": 0.118, "relaxation_settled": true, "thickest_mixed_layer_angstrom": 0.1, "contact_atoms": 88, "contact_atoms_over_3.6_angstrom_from_the_semiconductors": 52, "structure_from_the_learned_potential": {"lattice_angstrom": [[7.861, 0.0, 0.0], [0.0, 11.122, 0.0], [2.604, 2.977, 38.43]], "species": ["Si", "Si", "Si", "Si", "Si", "Si", "V", "V", "V", "V", "V", "V", "V", "V", "V", "V", "V", "V", "V", "V", "V", "V", "As", "V", "As", "As", "As", "Ga", "P", "P", "P", "Ga", "Ga", "P", "Ga", "Ga", "As", "Ga", "Ga", "Ga", "As", "As", "As", "Ga", "P", "Ga", "P", "Ga", "P", "Ga", "P", "As", "Ga", "As", "Ga", "As", "Ga", "As", "Ga", "Ga", "P", "Ga", "P", "Ga", "P", "Ga", "P", "As", "Ga", "As", "Ga", "As", "Ga", "As", "Ga", "Ga", "P", "Ga", "P", "Ga", "P", "Ga", "P", "As", "Ga", "As", "Ga", "As", "Ga", "As", "Ga", "Ga", "P", "Ga", "P", "Ga", "P", "Ga", "P", "As", "As", "As", "As", "Ga", "Ga", "Ga", "Ga", "Ga", "Ga", "Ga", "Ga", "P", "P", "P", "P", "As", "Ga", "As", "Ga", "As", "Ga", "As", "Ga", "Ga", "Ga", "P", "P", "P", "P", "V", "V", "V", "Ga", "V", "V", "V", "V", "V", "V", "V", "V", "V", "V", "V", "V", "V", "V", "Si", "Si", "Si", "Si", "Si", "Si", "V", "V", "V", "V", "V", "V", "V", "V", "V", "V", "V", "V", "V", "V", "V", "V", "V", "V", "Si", "Si", "Si", "Si", "Si", "Si", "V", "V", "V", "V", "V", "V", "V", "V", "V", "V", "V", "V", "V", "V", "V", "V", "V", "V"], "cartesian_positions_angstrom": [[3.468, 9.54, -14.773], [7.397, 9.524, -14.613], [6.124, 5.839, -14.589], [2.192, 5.841, -14.606], [0.855, 2.124, -14.548], [4.796, 2.097, -14.503], [5.413, 10.894, -13.754], [0.18, 7.208, -13.73], [0.292, 4.495, -13.732], [2.788, 3.469, -13.73], [2.863, 0.717, -13.634], [5.464, 8.2, -13.636], [0.158, 0.239, -13.069], [4.144, 5.847, -13.041], [2.882, 7.726, -13.058], [5.525, 3.961, -13.0], [1.536, 9.654, -13.007], [6.68, 1.92, -12.568], [6.567, 6.329, -12.037], [6.78, 9.253, -12.007], [1.499, 2.378, -11.955], [1.681, 5.53, -12.001], [3.983, 9.91, -11.964], [4.176, 1.618, -11.871], [0.909, 7.892, -11.416], [3.56, 3.949, -11.423], [7.515, 4.008, -11.401], [0.12, 11.246, -10.462], [5.912, 1.413, -10.045], [2.15, 1.376, -9.886], [5.833, 7.151, -9.87], [4.053, 11.067, -9.726], [3.893, 5.797, -9.769], [1.764, 6.826, -9.529], [7.612, 5.59, -9.451], [5.851, 2.657, -7.971], [7.875, 9.898, -8.088], [2.04, 2.695, -7.901], [6.009, 8.372, -7.822], [1.88, 8.412, -7.732], [3.959, 9.682, -7.789], [3.952, 4.207, -7.887], [7.838, 4.012, -7.71], [7.854, 0.031, -5.957], [5.921, 6.962, -5.905], [7.858, 5.598, -5.858], [5.881, 1.384, -5.934], [3.929, 0.071, -5.863], [1.96, 6.944, -5.876], [3.952, 5.609, -5.894], [1.966, 1.39, -5.905], [7.861, 9.732, -3.931], [5.896, 8.293, -3.931], [7.861, 4.171, -3.931], [5.896, 2.732, -3.931], [3.93, 9.732, -3.931], [1.965, 8.293, -3.931], [3.93, 4.171, -3.931], [1.965, 2.732, -3.931], [7.861, 0.049, -1.965], [5.896, 6.951, -1.965], [7.861, 5.61, -1.965], [5.896, 1.39, -1.965], [3.93, 0.049, -1.965], [1.965, 6.951, -1.965], [3.93, 5.61, -1.965], [1.965, 1.39, -1.965], [7.861, 9.732, 0.0], [5.896, 8.293, 0.0], [7.861, 4.171, 0.0], [5.896, 2.732, 0.0], [3.93, 9.732, 0.0], [1.965, 8.293, 0.0], [3.93, 4.171, 0.0], [1.965, 2.732, 0.0], [7.861, 0.049, 1.965], [5.896, 6.951, 1.965], [7.861, 5.61, 1.965], [5.896, 1.39, 1.965], [3.93, 0.049, 1.965], [1.965, 6.951, 1.965], [3.93, 5.61, 1.965], [1.965, 1.39, 1.965], [7.861, 9.732, 3.931], [5.896, 8.293, 3.931], [7.861, 4.171, 3.931], [5.896, 2.732, 3.931], [3.93, 9.732, 3.931], [1.965, 8.293, 3.931], [3.93, 4.171, 3.931], [1.965, 2.732, 3.931], [7.841, 0.058, 5.885], [5.903, 6.929, 5.89], [7.869, 5.587, 5.904], [5.887, 1.397, 5.91], [3.936, 0.048, 5.88], [1.957, 6.959, 5.898], [3.925, 5.604, 5.888], [1.963, 1.371, 5.896], [3.934, 4.152, 7.85], [3.952, 9.723, 7.84], [0.01, 4.109, 7.869], [7.806, 9.773, 7.885], [1.93, 8.368, 7.814], [5.893, 8.266, 7.84], [1.99, 2.704, 7.86], [5.888, 2.704, 7.899], [3.833, 5.648, 9.748], [0.046, 5.561, 9.793], [3.988, 11.134, 9.81], [7.825, 11.229, 9.86], [1.907, 6.99, 9.719], [5.889, 6.852, 9.766], [1.99, 1.302, 9.812], [5.86, 1.48, 9.981], [4.043, 9.557, 11.714], [5.598, 3.234, 11.675], [3.471, 4.386, 11.737], [6.019, 8.122, 11.714], [0.068, 9.65, 11.774], [2.048, 8.18, 11.736], [7.603, 4.545, 11.986], [2.406, 2.162, 11.952], [3.328, 10.746, 13.672], [0.814, 3.167, 13.664], [2.156, 6.954, 13.844], [6.077, 7.008, 13.898], [7.479, 10.604, 13.982], [4.808, 3.27, 14.034], [0.067, 5.554, 14.333], [3.003, 4.775, 14.328], [0.299, 8.392, 14.425], [5.58, 0.985, 14.466], [5.366, 9.267, 14.513], [2.74, 1.857, 14.529], [4.118, 7.002, 15.374], [0.184, 1.345, 15.422], [5.468, 5.134, 15.398], [2.796, 8.79, 15.476], [1.487, 10.652, 15.49], [6.743, 3.211, 15.514], [1.551, 3.753, 16.069], [1.457, 6.477, 16.147], [6.794, 7.49, 16.168], [4.125, 11.101, 16.21], [6.696, 10.134, 16.266], [4.098, 2.769, 16.269], [3.474, 5.122, 17.001], [7.413, 5.118, 17.024], [2.158, 1.408, 17.065], [4.766, 8.794, 17.081], [0.85, 8.796, 17.085], [6.097, 1.379, 17.155], [0.221, 2.813, 17.903], [2.828, 10.206, 17.933], [5.449, 6.497, 17.919], [0.196, 11.112, 17.953], [2.798, 7.397, 17.922], [5.437, 3.722, 17.92], [5.431, 10.644, 18.767], [0.199, 6.939, 18.748], [2.826, 3.278, 18.729], [6.748, 8.8, 18.763], [1.514, 5.109, 18.723], [4.111, 1.399, 18.768], [6.763, 1.874, 19.603], [1.503, 9.26, 19.599], [4.122, 5.568, 19.568], [1.511, 0.942, 19.587], [4.128, 8.335, 19.596], [6.761, 4.651, 19.574], [3.461, 10.652, 20.454], [6.093, 6.95, 20.453], [0.865, 3.267, 20.437], [7.404, 10.662, 20.458], [2.159, 6.948, 20.462], [4.786, 3.26, 20.447], [5.422, 0.928, 21.259], [0.201, 8.341, 21.326], [2.826, 4.644, 21.328], [5.436, 9.266, 21.315], [0.191, 5.564, 21.341], [2.816, 1.862, 21.309], [2.823, 8.796, 22.162], [5.441, 5.102, 22.176], [0.22, 1.413, 22.113], [4.134, 6.933, 22.157], [6.761, 3.297, 22.137], [1.507, 10.66, 22.161], [4.094, 11.116, 22.958], [6.753, 7.388, 22.992], [1.48, 3.713, 22.985], [6.782, 10.205, 22.978], [1.511, 6.476, 23.006], [4.129, 2.822, 22.971]]}, "structure_relaxed_in_r2scan": {"lattice_angstrom": [[7.861, 0.0, 0.0], [0.0, 11.122, 0.0], [2.646, 3.027, 38.353]], "species": ["Si", "Si", "Si", "Si", "Si", "Si", "V", "V", "V", "V", "V", "V", "V", "V", "V", "V", "V", "V", "V", "V", "V", "V", "As", "V", "As", "As", "As", "Ga", "P", "P", "P", "Ga", "Ga", "P", "Ga", "Ga", "As", "Ga", "Ga", "Ga", "As", "As", "As", "Ga", "P", "Ga", "P", "Ga", "P", "Ga", "P", "As", "Ga", "As", "Ga", "As", "Ga", "As", "Ga", "Ga", "P", "Ga", "P", "Ga", "P", "Ga", "P", "As", "Ga", "As", "Ga", "As", "Ga", "As", "Ga", "Ga", "P", "Ga", "P", "Ga", "P", "Ga", "P", "As", "Ga", "As", "Ga", "As", "Ga", "As", "Ga", "Ga", "P", "Ga", "P", "Ga", "P", "Ga", "P", "As", "As", "As", "As", "Ga", "Ga", "Ga", "Ga", "Ga", "Ga", "Ga", "Ga", "P", "P", "P", "P", "As", "Ga", "As", "Ga", "As", "Ga", "As", "Ga", "Ga", "Ga", "P", "P", "P", "P", "V", "V", "V", "Ga", "V", "V", "V", "V", "V", "V", "V", "V", "V", "V", "V", "V", "V", "V", "Si", "Si", "Si", "Si", "Si", "Si", "V", "V", "V", "V", "V", "V", "V", "V", "V", "V", "V", "V", "V", "V", "V", "V", "V", "V", "Si", "Si", "Si", "Si", "Si", "Si", "V", "V", "V", "V", "V", "V", "V", "V", "V", "V", "V", "V", "V", "V", "V", "V", "V", "V"], "cartesian_positions_angstrom": [[3.41, 9.497, -14.72], [7.349, 9.46, -14.526], [6.103, 5.784, -14.548], [2.158, 5.792, -14.577], [0.806, 2.068, -14.523], [4.741, 2.049, -14.447], [5.383, 10.858, -13.702], [0.157, 7.137, -13.659], [0.252, 4.425, -13.686], [2.734, 3.437, -13.688], [2.793, 0.68, -13.584], [5.42, 8.123, -13.562], [0.096, 0.201, -12.989], [4.106, 5.746, -13.03], [2.854, 7.68, -12.998], [5.476, 3.894, -12.928], [1.478, 9.626, -12.921], [6.671, 1.87, -12.538], [6.504, 6.21, -11.954], [6.729, 9.069, -11.905], [1.45, 2.341, -11.945], [1.69, 5.463, -11.95], [3.938, 9.866, -11.944], [4.095, 1.569, -11.818], [0.93, 7.848, -11.369], [3.472, 3.878, -11.348], [7.497, 3.964, -11.345], [0.108, 11.204, -10.332], [5.911, 1.36, -10.011], [2.129, 1.332, -9.838], [6.023, 7.531, -9.93], [4.059, 11.032, -9.676], [4.029, 6.446, -10.6], [1.876, 6.787, -9.517], [7.612, 5.678, -9.469], [5.766, 2.715, -7.977], [7.911, 9.886, -8.009], [2.111, 2.796, -7.93], [6.034, 8.383, -7.705], [1.903, 8.362, -7.692], [3.965, 9.659, -7.742], [3.966, 4.378, -8.138], [7.818, 4.04, -7.754], [7.881, 0.087, -5.942], [5.919, 6.922, -5.867], [7.872, 5.588, -5.872], [5.885, 1.411, -5.937], [3.928, 0.096, -5.859], [1.985, 6.91, -5.847], [3.958, 5.536, -5.981], [1.984, 1.447, -5.92], [7.861, 9.732, -3.931], [5.896, 8.293, -3.931], [7.861, 4.171, -3.931], [5.896, 2.732, -3.931], [3.93, 9.732, -3.931], [1.965, 8.293, -3.931], [3.93, 4.171, -3.931], [1.965, 2.732, -3.931], [7.861, 0.049, -1.965], [5.896, 6.951, -1.965], [7.861, 5.61, -1.965], [5.896, 1.39, -1.965], [3.93, 0.049, -1.965], [1.965, 6.951, -1.965], [3.93, 5.61, -1.965], [1.965, 1.39, -1.965], [7.861, 9.732, 0.0], [5.896, 8.293, 0.0], [7.861, 4.171, 0.0], [5.896, 2.732, 0.0], [3.93, 9.732, 0.0], [1.965, 8.293, 0.0], [3.93, 4.171, 0.0], [1.965, 2.732, 0.0], [7.861, 0.049, 1.965], [5.896, 6.951, 1.965], [7.861, 5.61, 1.965], [5.896, 1.39, 1.965], [3.93, 0.049, 1.965], [1.965, 6.951, 1.965], [3.93, 5.61, 1.965], [1.965, 1.39, 1.965], [7.861, 9.732, 3.931], [5.896, 8.293, 3.931], [7.861, 4.171, 3.931], [5.896, 2.732, 3.931], [3.93, 9.732, 3.931], [1.965, 8.293, 3.931], [3.93, 4.171, 3.931], [1.965, 2.732, 3.931], [7.84, 0.068, 5.885], [5.9, 6.933, 5.892], [7.863, 5.587, 5.912], [5.881, 1.403, 5.906], [3.93, 0.052, 5.885], [1.952, 6.959, 5.9], [3.922, 5.607, 5.894], [1.962, 1.383, 5.899], [3.923, 4.164, 7.856], [3.941, 9.717, 7.836], [0.006, 4.116, 7.878], [7.797, 9.786, 7.875], [1.911, 8.375, 7.814], [5.892, 8.272, 7.847], [1.984, 2.704, 7.878], [5.88, 2.712, 7.902], [3.824, 5.679, 9.752], [0.035, 5.553, 9.826], [3.972, 11.127, 9.806], [7.833, 11.251, 9.84], [1.882, 7.009, 9.724], [5.887, 6.866, 9.769], [1.992, 1.32, 9.829], [5.852, 1.467, 9.96], [4.011, 9.563, 11.731], [5.577, 3.204, 11.682], [3.45, 4.401, 11.721], [5.982, 8.129, 11.738], [0.023, 9.667, 11.765], [2.014, 8.178, 11.768], [7.588, 4.516, 12.006], [2.426, 2.151, 11.996], [3.389, 10.806, 13.668], [0.822, 3.164, 13.667], [2.147, 6.932, 13.84], [6.132, 7.05, 13.919], [7.547, 10.572, 13.968], [4.788, 3.274, 14.014], [0.018, 5.517, 14.372], [3.025, 4.813, 14.328], [0.368, 8.393, 14.498], [5.622, 1.004, 14.472], [5.353, 9.264, 14.533], [2.715, 1.84, 14.584], [4.123, 7.012, 15.388], [0.224, 1.342, 15.42], [5.467, 5.142, 15.391], [2.818, 8.79, 15.484], [1.537, 10.635, 15.485], [6.73, 3.252, 15.486], [1.55, 3.748, 16.054], [1.47, 6.483, 16.148], [6.801, 7.49, 16.2], [4.17, 11.112, 16.226], [6.736, 10.148, 16.251], [4.09, 2.78, 16.252], [3.47, 5.119, 17.008], [7.417, 5.122, 17.044], [2.162, 1.401, 17.102], [4.793, 8.807, 17.106], [0.872, 8.791, 17.111], [6.119, 1.401, 17.173], [0.203, 2.812, 17.894], [2.83, 10.197, 17.915], [5.441, 6.5, 17.905], [0.198, 11.12, 17.936], [2.838, 7.398, 17.911], [5.437, 3.733, 17.889], [5.436, 10.66, 18.755], [0.221, 6.929, 18.736], [2.818, 3.282, 18.719], [6.769, 8.816, 18.736], [1.522, 5.115, 18.71], [4.12, 1.406, 18.752], [6.769, 1.878, 19.605], [1.516, 9.256, 19.614], [4.144, 5.571, 19.562], [1.52, 0.945, 19.602], [4.147, 8.348, 19.605], [6.761, 4.646, 19.575], [3.468, 10.652, 20.45], [6.109, 6.954, 20.432], [0.867, 3.268, 20.421], [7.412, 10.676, 20.452], [2.175, 6.95, 20.456], [4.786, 3.256, 20.436], [5.422, 0.93, 21.256], [0.217, 8.358, 21.293], [2.822, 4.644, 21.312], [5.451, 9.27, 21.287], [0.211, 5.571, 21.317], [2.81, 1.865, 21.296], [2.833, 8.792, 22.166], [5.436, 5.107, 22.143], [0.212, 1.438, 22.131], [4.158, 6.924, 22.153], [6.762, 3.292, 22.139], [1.518, 10.666, 22.165], [4.099, 11.124, 22.974], [6.779, 7.386, 22.977], [1.488, 3.709, 22.973], [6.778, 10.22, 22.979], [1.501, 6.464, 22.993], [4.106, 2.805, 22.95]]}}], "notes_on_the_results": {"notes": ["in cell 2 the two interfaces together are rich in the semiconductor's anions, as the search could choose among a face's endings and add atoms; a real contact with fewer to draw on could have another barrier", "the search could add or remove atoms at the chemical potentials given, as if from a reservoir, and the interface energy includes what that gained; had the two crystals been their only source, with pure elements left over or the alloy's proportions shifted, the same cells would give 1.62 J/m², or less if those elements reacted in turn"]}, "run_times": ["structure search with the learned potential PET-MAD, 2 runs (136 to 195 atoms): 994 to 1,128 s each on 16 vCPUs (AMD EPYC).", "r²SCAN relaxation in our DFT code, 2 runs (136 to 195 atoms): 128 to 621 s each on 16 vCPUs (AMD EPYC, Intel Xeon).", "r²SCAN single point in our DFT code (136 atoms): 1,390 s on 16 vCPUs (Intel Xeon).", "r²SCAN single point in our DFT code (195 atoms): 181 s on 60 vCPUs (AMD EPYC)."]}